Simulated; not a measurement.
{"formula": "Ba3FeO5", "space_group": "Fmmm", "property": "Bader charges", "method": {"name": "r²SCAN+U (U = 2.5 eV on Fe), with Bader's analysis of the density", "program": "our DFT code", "known_error": "In our tests on over 100 crystals, our DFT code's and VASP's mean charges of an element differed by 0.01 e in the median, and by about 0.3 e at most, in perchlorates, where our DFT code's match a calculation with all the electrons."}, "notes": ["Sites are numbered by element in the order of the structure's list, and are given only where an element's atoms differ by 0.05 e or more.", "A Bader charge is not an oxidation state: in a salt it's usually smaller, and in an alloy it also counts how the atoms share the space.", "Our own script averages the atoms' charges, and gives any maximum of the density on a bond between two like atoms of a non-metal or metalloid to those atoms.", "Electrons between the atoms, as in an electride, count as an atom's unless the density has a maximum there.", "The remaining notes are on the crystal's structure and ground state.", "Another structure of this formula, one from our own calculations in space group I422, lies 19 meV per atom below the crystal.", "r²SCAN+U can choose the wrong magnetic order, or give one to a crystal that really has none.", "With a U, an order of the d orbitals can distort a crystal far more than it really does."], "caution": "The crystal's structure or ground state is in some doubt; see the notes after the results.", "values": {"mean_charges_e": {"Ba": 1.56, "Fe": 1.73, "O": -1.28}, "charges_of_unlike_sites_e": {"Ba1": 1.59, "Ba2": 1.54, "Ba3": 1.53, "O1": -1.4, "O2": -1.3, "O3": -1.2}, "mean_basin_volumes_Å3": {"Ba": 23.2, "Fe": 8.9, "O": 15.4}}, "structure": {"cell": {"a": 10.134, "b": 10.386, "c": 11.83}, "sites": [["Ba", "8f", 0.25, 0.25, 0.25], ["Ba", "8g", 0.1745, 0, 0], ["Ba", "8h", 0, 0.3221, 0], ["Fe", "8i", 0, 0, 0.2507], ["O", "8e", 0.25, 0.25, 0], ["O", "16m", 0, 0.1368, 0.1526], ["O", "16n", 0.1351, 0, 0.3463]], "relaxed_in": "r²SCAN+U (U = 2.5 eV on Fe)", "starting_structure": "a calculated one from the Alexandria database"}, "ground_state": {"method": "r²SCAN+U", "program": "our DFT code", "energy_above_hull_meV_per_atom": 26, "magnetic_order": "ferromagnetic", "kind_of_order_is_decided_in_this_method": false}, "notes_on_the_results": {"notes": ["The remaining notes are on the crystal's structure and ground state.", "The crystal's relaxation began in space group I4/mcm with 18 atoms in the primitive cell, and didn't keep that symmetry.", "The magnetic order is undecided, since the lowest states are too close to rank with confidence.", "The crystal comes out as a metal with its U, which suits insulators: a U favours moments, and an order of charges or orbitals that would open a gap can be missed."]}, "run_times": {"this_property": ["Our DFT code, r²SCAN+U single point with Bader charges (18 atoms, 300 k-points, spin-polarised): 61 s on 16 vCPUs (AMD EPYC)."]}}